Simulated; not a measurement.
{"formula": "Cs2ZnNiF6", "space_group": "R-3m", "property": "magnetic ground state among collinear orders", "method": {"name": "r²SCAN+U (U = 2.4 eV on Ni)", "program": "dft", "known_error": "On oxides and halides with a U in our tests, it told rightly whether a magnet has a net moment or is an antiferromagnet in 158 of 184, missed measured ordered moments by 0.3 μB on average, and gave an order to 10 of 11 that really have none. Its competing phases and elements may have used any of our builds. Put on one zero, their energies agreed within 0.13 meV per atom in nine of ten, but about one magnetic run in fifty ended in another state."}, "notes": ["The moments are spins alone, and a site's is that within a sphere whose radius is about 0.4 of its atom's shortest bond.", "A label such as F1 counts that element's sites, in the structure's order.", "In our tests on five chlorides and bromides, the gap in r²SCAN with a U was up to 1.5 eV too narrow. We have tested no fluoride, whose gap may be several eV too narrow."], "caution": "Some of these results are doubtful; see the notes after them.", "values": {"magnetic_order": "antiferromagnetic", "kind_of_order_is_decided_in_this_method": true, "net_moment_μB_per_formula_unit": 0.0, "site_moments_μB": {"Ni": [1.76, -1.76], "F1": [0.03, -0.03]}, "list_of_orders": [{"order": "the ground state's order (spins opposed in none of the Ni–Ni pairs at 5.48 Å and 2/3 at 5.62 Å)", "energy_meV_per_magnetic_atom": -1.1}, {"order": "spins opposed in all of the Ni–Ni pairs at 5.48 Å and 2/3 at 5.62 Å", "energy_meV_per_magnetic_atom": -1.1}, {"order": "spins opposed in all of the Ni–Ni pairs at 5.48 Å and all at 5.62 Å", "energy_meV_per_magnetic_atom": -0.8}, {"order": "spins opposed in none of the Ni–Ni pairs at 5.48 Å and all at 5.62 Å", "energy_meV_per_magnetic_atom": -0.8}, {"order": "parallel spins", "energy_meV_per_magnetic_atom": 0}]}, "structure": {"cell": {"a": 6.101, "c": 29.572}, "sites": [["Cs", "6c", 0, 0, 0.1282], ["Cs", "6c", 0, 0, 0.2871], ["Zn", "3a", 0, 0, 0], ["Zn", "3b", 0, 0, 0.5], ["Ni", "6c", 0, 0, 0.4074], ["F", "18h", 0.1429, 0.8571, 0.4542], ["F", "18h", 0.1655, 0.8345, 0.0391]], "relaxed_in": "r²SCAN+U (U = 2.4 eV on Ni)", "starting_structure": "a calculated one from the Alexandria database"}, "ground_state": {"method": "r²SCAN+U", "program": "dft", "energy_above_hull_meV_per_atom": 11}, "notes_on_the_results": {"notes": ["By their coarse meshes of k-points, the list's energies can be several meV off.", "Spins are parallel out to 5.48 Å, and opposed in 2/3 of the Ni–Ni pairs at 5.62 Å and in 2/3 at 6.10 Å. The spins form alternating (110) layers, 3.1 Å apart.", "This is the lowest state found from nine collinear starts. The list's distances and energies, per Ni, are from rougher runs with fewer k-points, on the structure relaxed from parallel spins. With the full k-points, and relaxed only where that promised a gain, this state lies 1.1 meV per Ni below parallel spins. Relaxing this order promised next to no gain, so its structure is the one to which the parallel start relaxed. The list leaves out further states, from −0.8 up."]}}